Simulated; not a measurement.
{"formula": "SrNiIrSn2", "space_group": "I-4m2", "property": "plasma frequency and Fermi velocity", "method": {"name": "r²SCAN", "program": "The DFT code and BoltzTraP2 26.3.1", "known_error": "In our tests on 28 metals, its plasma frequencies missed the measured ones by 13% in the median and were mostly too high, most of all in the magnets Fe and FeSn, at 1.7 and 2.6 times the measured."}, "notes": ["BoltzTraP2 interpolated the bands from 1518 irreducible k-points. The sums over the Fermi surface are at 300 K, without spin–orbit coupling. The plasma frequency is Drude's, unscreened. All electrons are taken to have one mean free path λ, which isn't calculated. Correlations that make electrons heavier are left out.", "These are the figures of the magnetic order that is given, and can change much with that order."], "caution": "The crystal's structure or ground state is in some doubt; see the notes after the results.", "values": {"plasma_frequency_eV": 3.95, "rms_fermi_velocity_1e5_m_per_s": 4.86, "resistivity_times_mean_free_path_1e-16_ohm_m2": 17.0, "lowest_plasma_frequency_eV": 3.91, "highest_plasma_frequency_eV": 4.02, "resistivity_times_mean_free_path_along_best_axis_1e-16_ohm_m2": 16.1, "resistivity_times_mean_free_path_along_worst_axis_1e-16_ohm_m2": 18.9}, "structure": {"cell": {"a": 4.421, "c": 11.382}, "sites": [["Sr", "2a", 0, 0, 0], ["Ni", "2c", 0, 0.5, 0.25], ["Ir", "2d", 0, 0.5, 0.75], ["Sn", "4e", 0, 0, 0.3676]], "relaxed_in": "r²SCAN", "starting_structure": "a calculated one from the Alexandria database"}, "ground_state": {"method": "r²SCAN", "program": "dft", "energy_above_hull_meV_per_atom": 92, "magnetic_order": "antiferromagnetic", "kind_of_order_is_decided_in_this_method": false}, "notes_on_the_results": {"notes": ["The plasma frequency is 3.91 eV in the ab plane and 4.02 along c, with a root mean square of 3.95. On their own k-mesh, these sums have 0.56 states per eV and atom at the Fermi level.", "The resistivity times λ is 16.1 × 10⁻¹⁶ Ω m² in the ab plane and 18.9 along c, with a harmonic mean of 17.0.", "The remaining notes are on the crystal's structure and ground state.", "The magnetic order is undecided, since the lowest states are too close to rank with confidence. Only some starts reach its moments, and DFT often gives such a metal moments that the real one lacks, so this one's may not be real."]}, "run_times": {"this_property": ["r²SCAN single point with band energies, 11 runs (10 atoms, 432 k-points, spin-polarised): from 27 s (bands at 45 k-points) to 2.2 min (bands at 594 k-points) on 16 vCPUs (Intel Xeon), summing to 17 min.", "BoltzTraP2, band interpolation and Boltzmann transport, 5 runs (10 atoms): from 8 s (14 bands, 45 irreducible k-points) to 19 s (16 bands, 1,518 irreducible k-points) on 4 vCPUs (AMD EPYC), summing to 53 s.", "Together these used 4.5 vCPU-hours."]}}